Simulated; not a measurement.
{"formula": "Co2MoAl", "space_group": "P4/mmm", "property": "orbital make-up of the electronic states", "method": {"name": "r²SCAN, with Löwdin's projections of the states", "program": "our DFT code", "known_error": "In our tests on 61 crystals, our DFT code and VASP agreed within 0.05 eV on a centre and 1 point on a share nine times in ten, but another choice of orbitals often changes a share by 10 to 60% of itself, and typically moves a centre by 0.1 eV, or by 0.3 for an early metal's d and 0.7 for a metal's p."}, "notes": ["Our DFT code projects the states on free atoms' orbitals, made orthogonal by Löwdin's method, and our own script averages over energy, so counts and shares are approximate.", "A shell's centre is the mean energy of the middle 80% of its filled states, over all its element's atoms, and its marks are the means around their 10% and 90% points. Its count includes its share of the bonds, so a formally empty shell has one too.", "Energies are from the Fermi level, and states are counted down to −12 eV, or −17 for Mo 4d and Al 3p. A shell may have gaps between its marks, so its centre is a mean and needn't be a level. Weight in a distant band can pull a mark far out, and the centre too.", "Densities of states are of both spins, and are converged to about 5%, except beside narrow peaks and in dips. Those at the Fermi level are averaged over about 0.1 eV, so beside a steep edge they take in its tail.", "The rest of the states lies in shells that aren't named, such as most elements' outer s, or in no orbital, as between the atoms. Most metals' empty p shells aren't projected on, so their neighbours' counts and shares take in part of that weight.", "The remaining notes are on the crystal's structure and ground state.", "r²SCAN puts the magnetic metals Cr, Fe and Co too low in energy beside many of their compounds, so one that has been made can seem unstable, most of all where that element is among its competing phases.", "r²SCAN can give a metal moments that are too large, or that the real one lacks, and can choose the wrong order."], "structure": {"cell": {"a": 2.754, "c": 6.518}, "sites": [["Co", "2g", 0, 0, 0.2665], ["Mo", "1c", 0.5, 0.5, 0], ["Al", "1d", 0.5, 0.5, 0.5]], "relaxed_in": "r²SCAN", "starting_structure": "a calculated one from the Alexandria database"}, "values": {"filled_shells": {"Co 3d": {"electrons_per_atom": 7.8, "centre_eV": -2.54, "lower_mark_eV": -4.4, "upper_mark_eV": -1.2}, "Mo 4d": {"electrons_per_atom": 5.3, "centre_eV": -2.97, "lower_mark_eV": -5.0, "upper_mark_eV": -0.8}, "Al 3p": {"electrons_per_atom": 2.5, "centre_eV": -4.38, "lower_mark_eV": -8.1, "upper_mark_eV": -1.4}}, "states_at_the_fermi_level_per_eV_per_atom": 0.32, "mean_states_per_eV_per_atom_in_ranges_from_the_fermi_level": {"−1.5 to 0 eV": 0.76, "−0.3 to 0 eV": 0.4, "0 to 0.3 eV": 0.37, "0 to 1.5 eV": 0.77}, "shares_at_the_fermi_level_percent": {"Co 3d": 46, "Mo 4d": 39, "Al 3p": 6, "the rest": 9}, "states_at_the_fermi_level_per_eV_per_atom_of_its_element": {"Co 3d": 0.3, "Mo 4d": 0.5, "Al 3p": 0.08}}, "ground_state": {"method": "r²SCAN", "program": "our DFT code", "energy_above_hull_meV_per_atom": 59, "magnetic_order": "antiferromagnetic"}, "notes_on_the_results": {"notes": ["Within 1.5 eV of the Fermi level the density of states, per eV and atom and averaged over about 0.1 eV, is highest (1.73) at the lower end of that range. Within 1.5 eV of the Fermi level it is lowest (0.30) at +0.10 eV."]}, "run_times": {"this_property": ["Our DFT code, r²SCAN single point with density of states (8 atoms, 10×10×10 k-mesh, 18×18×18 k-mesh for the density of states, spin-polarised): 33 s on 16 vCPUs (AMD EPYC)."]}}